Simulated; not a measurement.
{"formula": "Mg2TaRh5B2", "space_group": "P4/mbm", "property": "electric field gradients and quadrupole couplings", "method": {"name": "r²SCAN", "program": "dft", "known_error": "In our tests on 74 crystals, 83 quadrupole couplings of various elements lay typically 10% from the measured ones, and within 25% four times in five, though small ones can be far off."}, "notes": ["The gradients are for atoms at rest. Vzz is the tensor's principal value of largest size. A coupling is the size of eQVzz/h, for the isotope's tabulated quadrupole moment Q (Stone, IAEA, INDC(NDS)-0833, 2021). A site's number counts its element's sites in the structure's order.", "Spin–orbit coupling is left out, which can move the gradients at and beside Ta. In our tests it moved some heavy elements' by next to nothing, and Bi's in Bi₂Se₃ by over half."], "caution": "Some of these results are doubtful; see the notes after them.", "values": {"sites": {"Mg": {"Vzz_1e21_V_per_m2": 0.19, "asymmetry": 0.7, "isotope": "25Mg", "quadrupole_coupling_size_MHz": 0.927, "highest_NQR_line_MHz": 0.258}, "Ta": {"Vzz_1e21_V_per_m2": -12.4, "asymmetry": 0.0, "isotope": "181Ta", "quadrupole_coupling_size_MHz": 952, "highest_NQR_line_MHz": 204}, "Rh1": {"Vzz_1e21_V_per_m2": 6.7, "asymmetry": 0.63}, "Rh2": {"Vzz_1e21_V_per_m2": 3.09, "asymmetry": 0.63}, "B": {"Vzz_1e21_V_per_m2": -0.21, "asymmetry": 0.22, "Vzz_axis": "along c", "isotope": "11B", "quadrupole_coupling_size_MHz": 0.202, "highest_NQR_line_MHz": 0.102}}}, "structure": {"cell": {"a": 9.442, "c": 2.984}, "sites": [["Mg", "4g", 0.1762, 0.6762, 0], ["Ta", "2a", 0, 0, 0], ["Rh", "2c", 0, 0.5, 0.5], ["Rh", "8j", 0.0718, 0.2182, 0.5], ["B", "4g", 0.3795, 0.8795, 0]], "relaxed_in": "r²SCAN", "starting_structure": "a calculated one from the Alexandria database"}, "ground_state": {"method": "r²SCAN", "program": "dft", "energy_above_hull_meV_per_atom": 29, "magnetic_order": "none"}, "notes_on_the_results": {"notes": ["By Löwdin's projections, B's p orbital along the axis of Vzz holds 0.85 electrons, and the two across it 0.90 each on average. These counts move charge from anions to cations, so they compare only between sites with like neighbours, and to about 0.03 electron. In our tests an imbalance of under 0.2 electron followed the gradient poorly.", "At Mg, Ta, Rh1 and Rh2, a coarser mesh of k-points may change the gradient by up to a quarter, or by 0.04 × 10²¹ V/m² where it is small."]}, "run_times": {"this_property": ["r²SCAN single point with electric field gradients, 2 runs (20 atoms): 9 s (324 k-points) and 12 s (700 k-points) on 16 vCPUs (AMD EPYC).", "r²SCAN single point (20 atoms, 324 k-points): 13 s on 16 vCPUs (AMD EPYC).", "Together these used 9.1 vCPU-minutes."]}}